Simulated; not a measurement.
{"formula": "Cu14ZnAs", "space_group": "Amm2", "property": "orbital make-up of the electronic states", "method": {"name": "r²SCAN, with Löwdin's projections of the states", "program": "our DFT code", "known_error": "In our tests on 61 crystals, our DFT code and VASP agreed within 0.05 eV on a centre and 1 point on a share nine times in ten, but another choice of orbitals often changes a share by 10 to 60% of itself, and typically moves a centre by 0.1 eV, or by 0.3 for an early metal's d and 0.7 for a metal's p."}, "notes": ["Our DFT code projects the states on free atoms' orbitals, made orthogonal by Löwdin's method, and our own script averages over energy, so counts and shares are approximate.", "A shell's centre is the mean energy of the middle 80% of its filled states, over all its element's atoms, and its marks are the means around their 10% and 90% points. Its count includes its share of the bonds, so a formally empty shell has one too.", "In our tests against measurement (in arXiv:1505.05245 and arXiv:2007.11150), r²SCAN put the d states of Zn and Cd 1.6 to 3.2 eV too high.", "Energies are from the Fermi level, and states are counted down to −12 eV, or −17 for Zn 3d, As 4s and As 4p. A shell may have gaps between its marks, so its centre is a mean and needn't be a level. Weight in a distant band can pull a mark far out, and the centre too.", "Densities of states are of both spins, and are converged to about 5%, except beside narrow peaks and in dips. Those at the Fermi level are averaged over about 0.1 eV, so beside a steep edge they take in its tail."], "caution": "Some of these results are doubtful; see the notes after them.", "structure": {"cell": {"a": 8.339, "b": 5.183, "c": 8.816}, "sites": [["Cu", "2a", 0, 0, 0], ["Cu", "2a", 0, 0, 0.4993], ["Cu", "4c", 0.245, 0, 0.6688], ["Cu", "4c", 0.2456, 0, 0.1677], ["Cu", "4d", 0, 0.2499, 0.2495], ["Cu", "4e", 0.5, 0.2494, 0.588], ["Cu", "8f", 0.2443, 0.2474, 0.9204], ["Zn", "2b", 0.5, 0, 0.8371], ["As", "2b", 0.5, 0, 0.339]], "relaxed_in": "r²SCAN", "starting_structure": "a calculated one from the Alexandria database"}, "values": {"filled_shells": {"Cu 3d": {"electrons_per_atom": 9.8, "centre_eV": -3.07, "lower_mark_eV": -4.6, "upper_mark_eV": -1.8}, "Zn 3d": {"electrons_per_atom": 10.0, "centre_eV": -7.99, "lower_mark_eV": -8.2, "upper_mark_eV": -7.2}, "As 4s": {"electrons_per_atom": 1.8, "centre_eV": -11.7, "lower_mark_eV": -13.5, "upper_mark_eV": -2.6}, "As 4p": {"electrons_per_atom": 4.1, "centre_eV": -5.08, "lower_mark_eV": -8.3, "upper_mark_eV": -0.9}}, "states_at_the_fermi_level_per_eV_per_atom": 0.28, "mean_states_per_eV_per_atom_in_ranges_from_the_fermi_level": {"−1.5 to 0 eV": 0.37, "−0.3 to 0 eV": 0.32, "0 to 0.3 eV": 0.28, "0 to 1.5 eV": 0.25}, "shares_at_the_fermi_level_percent": {"Cu 3d": 28, "As 4p": 8, "As 4s": 1, "the rest": 62}, "states_at_the_fermi_level_per_eV_per_atom_of_its_element": {"Cu 3d": 0.09, "Zn 3d": 0.01, "As 4s": 0.06, "As 4p": 0.37}}, "ground_state": {"method": "r²SCAN", "program": "our DFT code", "energy_above_hull_meV_per_atom": 50, "magnetic_order": "none"}, "notes_on_the_results": {"notes": ["Within 1.5 eV of the Fermi level the density of states, per eV and atom and averaged over about 0.1 eV, is highest (0.62) at the lower end of that range. Within 1.5 eV of the Fermi level it is lowest (0.20) at the upper end of that range.", "The rest of the states lies in shells that aren't named, such as most elements' outer s, or in no orbital, as between the atoms. At the Fermi level it is so large that the named shells are a poor description. Most metals' empty p shells aren't projected on, so their neighbours' counts and shares take in part of that weight."]}, "run_times": {"this_property": ["Our DFT code, r²SCAN single point with density of states (16 atoms, 320 k-points, 1,800-point k-mesh for the density of states): 3.9 min on 16 vCPUs (Intel Xeon)."]}}